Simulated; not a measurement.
{"formula": "Sr2SnS3F2", "space_group": "Pnma", "property": "relaxed structure and ground state", "method": {"name": "r²SCAN+D3", "program": "dft", "in_general": "The crystal is relaxed with density functional theory in a plane-wave PAW code, using r²SCAN+D3, with spin. That is r²SCAN, a meta-GGA functional, with the D3(BJ) correction for dispersion forces. DFT starts from a learned potential's guess (PET-MAD or PET-OMat) where that lies near the starting structure, and from the starting structure too where the guess goes far. A few collinear magnetic orders are tried wherever a moment survives, and the relaxation keeps the starting symmetry unless such an order lowers it. All this is at 0 K, for perfectly ordered crystals, without zero-point energy, spin–orbit coupling or a Hubbard U. D3 adds an attraction between pairs of atoms, whose strength goes by their elements and their numbers of neighbours. It is used with Becke–Johnson damping and without its three-body term. D4 has one, but its pair terms differ too, since they depend on charges and have other fitted numbers. In the binding between layers, chains or molecules, that difference outweighed the triples in about half of 38 crystals that we compared. For some elements the pairs' strength can change abruptly with the number of neighbours, which put steps of up to 75 meV per atom in the energies of their measured crystals as we scaled the cells. Such steps turned up with Cr, Mn, Fe, Co, Ni, Ge, Mo, Tc, Ru, Pd, In, Sn, W, Re, Tl and Pb, though seldom with some of them."}, "notes": ["The dispersion term of r²SCAN+D3 can change abruptly with an atom's number of neighbours. As we scaled measured crystals' cells, this put steps of up to 6 meV per atom in the energies of some with Sn. We didn't check this crystal or its elements' references for such a step. One could make its cell and energy wrong."], "structure": {"cell": {"a": 5.929, "b": 18.824, "c": 5.923}, "sites": [["Sr", "8d", 0.2468, 0.0734, -0.0027], ["Sn", "4c", 0.3444, 0.25, 0.5716], ["S", "4c", 0.2541, 0.25, -0.0208], ["S", "8d", 0.2572, 0.6324, -0.0133], ["F", "8d", 0.0008, 0.4997, 0.2526]], "relaxed_in": "r²SCAN+D3", "starting_structure": "a measured one from the Crystallography Open Database", "before_relaxation": {"space_group": "Pnma", "cell": {"a": 5.936, "b": 18.842, "c": 5.949}, "sites": [["Sr", "8d", 0.247, 0.0736, 0.002], ["Sn", "4c", 0.335, 0.25, 0.553], ["S", "4c", 0.245, 0.25, 0.001], ["S", "8d", 0.246, 0.6338, 0.006], ["F", "8d", 0.027, 0.503, 0.232]]}}, "values": {"volume_Å3_per_atom": 20.66, "density_g_per_cm3": 4.3, "formation_energy_eV_per_atom": -2.472, "band_gap_eV": 2.53, "least_direct_gap_eV": 2.53, "magnetic_order": "none"}, "measured": ["Measured at an unlisted temperature: a = 5.936 Å, b = 18.842 Å and c = 5.949 Å (Inorganic Chemistry 45, 917, 2006; COD 4343867). The relaxed volume is 0.7% smaller. In the measured cell, the relaxed fractional coordinates put every atom within 0.21 Å of its measured place."], "notes_on_the_results": {"notes": ["Relaxed Sr₂SnS₃F₂: space group Pnma, 32 atoms in the primitive cell, 20.66 Å³ per atom, 4.30 g/cm³", "Neighbours: Sr has 4 F (2 at 2.50, 1 at 2.51 and 1 at 2.52 Å) and 5 S at 3.10 to 3.33 Å [1 more S at 3.87 Å]. Sn has 4 S (2 at 2.35, 1 at 2.45 and 1 at 2.47 Å) [SnS₄, with angles of 99, 103, 110 and 141°]. S1 has 2 Sn at 2.45 and 2.47 Å (95° apart) and 2 Sr at 3.33 Å. S2 has 1 Sn at 2.35 Å and 4 Sr at 3.10 to 3.22 Å. F has 4 Sr (2 at 2.50, 1 at 2.51 and 1 at 2.52 Å). The shortest Sn–Sn distance is 3.64 Å.", "DFT ends in this structure both from the starting structure and from a learned potential's guess.", "Formation energy: −2.472 eV per atom, from fcc Sr (space group Fm-3m, ferromagnetic in r²SCAN+D3, unlike the real metal; the moments lower it by about 8 meV per atom), grey Sn (space group Fd-3m), orthorhombic S₈ (space group Fddd) and F₂ molecules.", "Magnetism: no moments survive from a start with parallel spins.", "Band gap (r²SCAN+D3): 2.53 eV, direct, at Γ."]}, "run_times": {"this_calculation": ["The learned potential PET-MAD, first guess at the structure, which DFT may not use (32 atoms): 13 s on 4 vCPUs (Intel Xeon).", "r²SCAN+D3 single point, 2 runs (32 atoms, 16 k-points, spin-polarised): 31 to 35 s each on 4 vCPUs (AMD EPYC).", "r²SCAN+D3 single point (32 atoms, 80 k-points): 11 s on 16 vCPUs (AMD EPYC).", "r²SCAN+D3 relaxation, 2 runs (32 atoms): 10 s (12 k-points, 5 steps) and 14 s (16 k-points, 6 steps) on 16 vCPUs (AMD EPYC).", "r²SCAN+D3 single point with band energies (32 atoms, 16 k-points, bands at 48 k-points): 15 s on 16 vCPUs (AMD EPYC).", "r²SCAN+D3 single point with band energies (32 atoms, 16 k-points, bands at 4 k-points): 19 s on 4 vCPUs (AMD EPYC).", "s-dftd3, D3 dispersion energies at several volumes (32 atoms): 1 s on 4 vCPUs (AMD EPYC).", "Together these used 20 vCPU-minutes."]}}